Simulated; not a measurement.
{"formula": "GaCr4S8", "space_group": "F-43m", "property": "surface energy and work function", "of": {"face": "(1 1 1)", "terminations": ["Cr, with 3 S at 1.33 Å beneath it as cut", "Ga, with 4 S at 0.78 Å beneath it as cut"]}, "method": {"name": "r²SCAN on a slab", "program": "dft", "known_error": "In our r²SCAN tests on four faces of Fe and Ni, work functions were 0.25 to 1.0 eV too low, and Fe's mean surface energy matched measurement; other magnets' are untested."}, "notes": ["The slab was started in the crystal's magnetic order, and no other was tried at the face.", "The surface stress is rough: in our test on one face of a metal, it went from 0.8 to 1.9 N/m with the mesh and the thickness.", "The moments are sizes, for each element's outermost atoms, however deep those lie. Each is within a sphere whose radius is about 0.4 of its atom's shortest bond, so a change in that bond at the face changes the value by that alone.", "The cut breaks 7.1 Cr–S (2.47 Å) and 2.4 Ga–S (2.29 Å) bonds per nm², for the two new faces together.", "The slab's two sides differ, so its energy and stress are their means, and any pair of numbers is in the order of the terminations.", "The slab is bare and stoichiometric. A learned potential (PET-OMat) chose its cut and starting positions, from which r²SCAN relaxed it, with its middle held. A reconstruction may have been missed, and no other thickness was tried.", "The remaining notes are on the crystal's structure and ground state.", "Without a U, r²SCAN can turn an insulating sulfide or selenide with moments into a metal, as r²SCAN did GaV₄S₈ in our tests, though most such metals had no gap in HSE06 either.", "r²SCAN can give a metal moments that are too large, or that the real one lacks, and can choose the wrong order."], "caution": "Some of these results are doubtful; see the notes after them.", "structure": {"cell": {"a": 9.879}, "sites": [["Ga", "4a", 0, 0, 0], ["Cr", "16e", 0.3825, 0.3825, 0.3825], ["S", "16e", 0.134, 0.134, 0.134], ["S", "16e", 0.6189, 0.6189, 0.6189]], "relaxed_in": "r²SCAN", "starting_structure": "a calculated one from the Materials Project", "slab": {"atoms": 26, "thickness_A": 11.4, "surface_cell": {"a": 6.99, "b": 6.99, "gamma": 120.0}}}, "values": {"mean_surface_energy_J_per_m2": 0.64, "work_function_eV": [4.59, 6.26], "mean_tensile_surface_stress_averaged_over_directions_N_per_m": 0.2, "outer_atoms_move_out_from_slab_middle_A": [{"Cr": -0.26}, {"Ga": -1.07}], "moment_within_spheres_of_topmost_atoms_μB": [{"Cr": 2.69}, {"Cr": 2.62}], "their_moment_within_spheres_in_the_crystal_μB": [{"Cr": 2.64}, {"Cr": 2.64}]}, "ground_state": {"method": "r²SCAN", "program": "dft", "energy_above_hull_meV_per_atom": 13, "magnetic_order": "ferromagnetic"}, "notes_on_the_results": {"notes": ["Relaxing moves Ga atoms by up to 1.1 Å, so the values are of a face that has rearranged, and may no longer end as it was cut.", "The remaining notes are on the crystal's structure and ground state.", "The ground state's Fermi level lies less than 0.1 eV below a gap of about 0.5 eV, with 1 hole between them for every 13 atoms."]}, "run_times": {"this_property": ["The learned potential PET-OMat, first guess at the structure, which DFT may not use (13 atoms): 10 s on 4 vCPUs (AMD EPYC).", "The learned potential PET-OMat, screening and relaxations of candidate slabs, 3 runs (at most 96 atoms): from 83 s (1 face) to 3.8 min (7 faces) on 16 vCPUs (AMD EPYC), summing to 6.9 min.", "r²SCAN relaxation in a fixed cell, 3 runs (spin-polarised, cell with vacuum, 5 steps): from 26 s (26 atoms, 36 k-points) to 2.0 min (52 atoms, 18 k-points) on 16 vCPUs (AMD EPYC), summing to 3.1 min.", "r²SCAN single point, 6 runs (spin-polarised): from 65 s (26 atoms, 64 k-points, cell with vacuum) to 4.3 min (52 atoms, 64 k-points, cell with vacuum) on 16 vCPUs, summing to 13 min.", "Together these used 6.1 vCPU-hours.", "These runs were for 3 cuts of its faces together."]}}